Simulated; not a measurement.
{"material": "amorphous SiO₂/largely crystalline HfO₂ with an oxide layer of 50% Sr and 50% Ta", "family": "dipole layers between amorphous silica and largely crystalline hafnia", "design": {"dopant": "Ta", "codopant": "Sr", "share": 50}, "added_cations_1e14_per_cm2": {"Sr": 3.63, "Ta": 3.63}, "method": "Learned potentials made this structure. NEP89 quenched the two films, and PET-MAD relaxed them, and then, with every mass set to 25 u, melted the middle of the stack at 5000 K, held it at 3200 K for 4.5 ps, cooled it to 1400 K in 9 ps and then to 100 K, and relaxed it. r²SCAN at 500 eV (PAW, Γ point, dipole correction) then relaxed it for up to 12 steps, towards 0.12 eV/Å. Atoms tagged 0 stayed where the potentials put them, and those tagged 2 moved as one body. The undoped stacks' and crystalline oxides' values were calculated beforehand in the DFT code, with the same PAW files. A threshold shift is the vacuum step of a blank, which is the same stack with a layer of HfO₂, less this stack's.", "check_against_measurements": "This method missed its check: for six elements, differences between mean shifts were 0.32 V off, where 0.25 was allowed and predicting no change gives 0.44. That supports a large change's direction, and not its size. The other quantities are unchecked. Measured with Sr alone, in other stacks: the most negative of five caps of unknown dose (Kirsch et al., Applied Physics Letters, 2008), whose shifts were 0.25 to 0.6 V in size (Sivasubramani et al., VLSI Symposium 2007).", "limits": "There is no silicon channel, gate metal or fixed charge, and the layer was put at the interface by hand. The potentials have no explicit long-range electrostatics. PET-MAD's energies favour large dipoles more than r²SCAN's do, so it probably exaggerates differences between layers. The slab's free faces can set its gap. The melt's height is fixed by an assumed volume for each oxide, which the added thickness mostly repeats.", "note": "This is one small glass. Its step scatters from glass to glass by 0.6 to 1.2 V, depending on the layer, so only the mean of many is a prediction. A state's shares are as the DFT code divides it among the atoms, and another division would give other shares.", "zero_of_the_shifts": "The blank only adds HfO₂ to HfO₂, which should shift nothing, yet its vacuum step lies 0.26 ± 0.05 V from that of the stack with no layer, for an unknown cause. So the zero of these shifts is unsure by about that much, and those from the blank were mostly more negative than the measured ones.", "threshold_shift_of_all_cells_V": {"mean": -0.627, "standard_error": 0.074, "cells": 128, "mean_from_the_stack_with_no_layer": -0.362}, "r2SCAN": {"vacuum_step_hafnia_less_silica_eV": 0.019, "slab_gap_eV": 3.233, "highest_filled_state_shares": {"O": 0.96, "Si": 0.0, "Hf": 0.03, "Sr": 0.0, "Ta": 0.01}, "lowest_empty_state_shares": {"O": 0.57, "Si": 0.42, "Hf": 0.0, "Sr": 0.0, "Ta": 0.0}, "threshold_shift_V": -1.664, "largest_force_left_eV_per_angstrom": 1.105, "dopants": {"Sr": {"effective_coordination_number": 4.76, "oxygen_bond_angstrom": 2.534, "share_of_its_oxygens_on_Si": 0.4, "share_of_its_oxygens_on_Hf": 0.55}, "Ta": {"effective_coordination_number": 5.14, "oxygen_bond_angstrom": 1.956, "share_of_its_oxygens_on_Si": 0.5, "share_of_its_oxygens_on_Hf": 0.41}}, "Si_O_Si_bridges": 41, "oxygens_on_one_Si": 13, "O_O_bonds": 0}, "structure_from_the_learned_potentials": {"cell_angstrom": [10.5, 10.5, 29.0], "elements": "O Si Si O O Si Si O O Si O O Si O O O O O Si O O O O O O O O O Si O O Si O O O Si Si O O O Si O O O Si O O Si O O Si Si Si O Si O O O O Si O O Si Si Si O Si Si O O O O O O Hf O Hf Hf O O O O Hf Hf O Hf O O O O O O Hf Hf O O Hf Hf O O Hf O O Hf Hf O O O O Hf Hf O O Hf O O Hf O O O O O Hf O O Hf O Hf O Hf O O O O Hf O O O Hf O O O O Hf Sr O O O O O O Ta Sr O Ta O O Ta O O Sr Ta O O O Sr", "tags": "0111010000010110100011110101010100000000111101111010001110010101110110011122112221212211122212112211221222211112112111221212121112222212112211211111111111111111111111", "positions_angstrom": [[0.079, 10.281, 7.517], [9.019, 2.088, 10.684], [7.241, 5.672, 10.759], [1.409, 4.428, 12.065], [1.404, 2.57, 7.313], [6.692, 3.139, 9.009], [5.028, 10.358, 6.881], [2.867, 2.865, 5.203], [10.083, 4.404, 7.536], [9.795, 4.608, 5.925], [2.537, 8.238, 8.285], [7.661, 2.146, 9.834], [1.362, 2.436, 5.691], [9.089, 8.804, 11.631], [4.33, 0.274, 10.689], [9.0, 10.304, 5.358], [7.783, 7.058, 10.102], [5.268, 10.115, 8.46], [1.043, 3.939, 8.113], [8.203, 4.44, 5.574], [8.742, 9.154, 9.033], [5.768, 5.991, 11.32], [0.922, 1.901, 11.923], [0.681, 8.741, 10.1], [4.459, 1.349, 6.577], [8.897, 1.369, 12.163], [0.972, 0.906, 5.301], [4.631, 8.103, 10.023], [0.024, 10.211, 5.879], [10.003, 5.866, 14.17], [4.045, 9.175, 6.348], [4.717, 1.923, 10.935], [6.815, 3.069, 7.357], [0.403, 8.743, 5.358], [2.076, 5.134, 7.718], [9.358, 0.05, 8.569], [3.682, 5.298, 7.94], [0.218, 3.483, 5.164], [10.279, 6.094, 5.475], [7.656, 1.917, 5.238], [4.409, 6.626, 10.709], [4.196, 9.265, 13.496], [8.107, 5.283, 12.085], [3.212, 2.548, 11.175], [0.621, 7.326, 6.098], [3.914, 5.589, 9.526], [5.236, 6.665, 14.485], [5.219, 9.601, 9.987], [6.707, 9.5, 10.663], [2.228, 7.192, 5.887], [0.134, 8.221, 11.64], [4.264, 2.882, 6.049], [7.805, 0.562, 6.103], [8.265, 0.832, 7.648], [10.198, 1.814, 13.082], [5.241, 2.621, 9.544], [7.08, 4.634, 9.518], [6.435, 10.212, 6.099], [4.238, 3.925, 7.306], [0.66, 6.791, 14.937], [4.31, 6.599, 7.186], [1.189, 8.87, 12.574], [3.308, 7.849, 6.896], [1.713, 3.143, 11.152], [1.015, 8.349, 8.657], [6.269, 9.288, 15.975], [7.058, 3.302, 5.786], [8.044, 8.611, 10.412], [3.507, 6.845, 11.99], [5.545, 3.432, 5.169], [0.199, 7.421, 7.683], [1.308, 3.51, 9.627], [9.339, 7.176, 20.166], [4.355, 1.579, 17.795], [3.97, 3.71, 22.31], [0.088, 3.712, 23.784], [5.027, 9.015, 19.669], [2.374, 7.326, 17.727], [5.385, 5.464, 21.827], [2.855, 5.459, 22.022], [2.53, 0.208, 23.832], [1.968, 6.601, 14.016], [6.633, 1.958, 23.41], [0.347, 5.677, 19.716], [8.107, 5.46, 22.022], [6.634, 8.958, 23.41], [1.274, 7.542, 19.479], [2.022, 5.343, 18.723], [6.334, 8.149, 18.349], [7.779, 7.208, 23.834], [5.338, 3.712, 23.782], [5.382, 1.962, 21.825], [5.423, 7.546, 16.409], [1.384, 8.957, 23.412], [7.488, 3.854, 16.607], [1.289, 0.018, 19.617], [1.384, 5.458, 23.412], [3.971, 7.21, 22.311], [6.362, 0.064, 19.166], [9.734, 3.766, 20.164], [1.384, 1.959, 23.41], [0.088, 0.212, 23.783], [5.259, 3.012, 15.062], [9.221, 3.709, 22.31], [9.22, 7.211, 22.31], [0.088, 7.214, 23.786], [0.133, 1.963, 21.826], [9.53, 5.467, 18.147], [9.369, 0.233, 20.209], [8.036, 6.885, 18.283], [4.946, 5.364, 19.378], [2.856, 8.958, 22.022], [4.245, 6.509, 17.727], [8.427, 3.693, 18.411], [7.78, 0.208, 23.833], [4.309, 7.168, 20.221], [7.378, 10.054, 17.456], [4.279, 3.64, 20.217], [2.529, 7.206, 23.835], [2.856, 1.961, 22.021], [1.14, 6.324, 16.414], [8.106, 8.96, 22.022], [2.588, 0.397, 18.102], [2.53, 3.708, 23.836], [9.184, 0.013, 16.376], [9.22, 0.21, 22.309], [4.0, 0.251, 20.204], [5.197, 1.851, 19.675], [3.396, 7.951, 15.779], [3.969, 0.21, 22.309], [5.338, 0.214, 23.783], [0.135, 5.464, 21.828], [8.106, 1.96, 22.02], [5.337, 7.213, 23.786], [10.385, 9.038, 19.553], [0.134, 8.963, 21.826], [6.934, 5.45, 19.191], [3.619, 9.084, 18.23], [6.635, 5.458, 23.412], [5.385, 8.962, 21.827], [1.866, 2.256, 18.744], [9.609, 2.199, 18.083], [7.78, 3.708, 23.834], [0.183, 1.805, 19.702], [6.107, 0.586, 14.146], [9.89, 1.024, 9.734], [1.054, 9.176, 17.453], [6.799, 2.694, 18.929], [9.609, 3.57, 10.949], [0.214, 0.69, 14.099], [4.797, 4.146, 17.69], [5.853, 2.832, 16.765], [2.546, 0.2, 12.627], [9.904, 3.308, 13.635], [0.33, 10.076, 15.828], [10.483, 6.612, 11.542], [5.576, 1.938, 12.238], [10.077, 4.933, 12.427], [1.798, 0.807, 16.27], [0.142, 8.343, 15.031], [2.443, 3.755, 17.009], [3.658, 7.522, 13.863], [6.821, 1.207, 16.475], [8.877, 8.751, 18.18], [7.249, 6.616, 16.456], [7.169, 5.075, 14.53]]}, "structure_after_r2SCAN": {"cell_angstrom": [10.5, 10.5, 29.0], "elements": "O Si Si O O Si Si O O Si O O Si O O O O O Si O O O O O O O O O Si O O Si O O O Si Si O O O Si O O O Si O O Si O O Si Si Si O Si O O O O Si O O Si Si Si O Si Si O O O O O O Hf O Hf Hf O O O O Hf Hf O Hf O O O O O O Hf Hf O O Hf Hf O O Hf O O Hf Hf O O O O Hf Hf O O Hf O O Hf O O O O O Hf O O Hf O Hf O Hf O O O O Hf O O O Hf O O O O Hf Sr O O O O O O Ta Sr O Ta O O Ta O O Sr Ta O O O Sr", "tags": "0111010000010110100011110101010100000000111101111010001110010101110110011122112221212211122212112211221222211112112111221212121112222212112211211111111111111111111111", "positions_angstrom": [[0.079, 10.281, 7.517], [8.926, 2.171, 10.561], [7.051, 5.72, 10.728], [1.263, 4.357, 12.067], [1.404, 2.57, 7.313], [6.542, 3.201, 8.987], [5.028, 10.358, 6.881], [2.867, 2.865, 5.203], [10.083, 4.404, 7.536], [9.795, 4.608, 5.925], [2.537, 8.238, 8.285], [7.591, 2.247, 9.72], [1.362, 2.436, 5.691], [9.054, 8.861, 11.608], [4.334, 0.326, 10.699], [9.0, 10.304, 5.358], [7.639, 7.108, 10.114], [5.268, 10.115, 8.46], [1.043, 3.939, 8.113], [8.203, 4.44, 5.574], [8.728, 9.16, 9.035], [5.602, 6.074, 11.405], [0.845, 1.796, 11.971], [0.68, 8.698, 10.131], [4.459, 1.349, 6.577], [8.676, 1.454, 11.994], [0.972, 0.906, 5.301], [4.621, 8.129, 10.014], [0.024, 10.211, 5.879], [9.273, 5.749, 14.074], [4.045, 9.175, 6.348], [4.622, 1.948, 10.997], [6.815, 3.069, 7.357], [0.403, 8.743, 5.358], [2.076, 5.134, 7.718], [9.358, 0.05, 8.569], [3.682, 5.298, 7.94], [0.218, 3.483, 5.164], [10.279, 6.094, 5.475], [7.656, 1.917, 5.238], [4.259, 6.671, 10.678], [3.836, 9.242, 13.198], [7.926, 5.193, 11.962], [3.134, 2.583, 11.223], [0.621, 7.326, 6.098], [3.937, 5.581, 9.491], [4.311, 6.607, 14.246], [5.172, 9.646, 10.012], [6.677, 9.556, 10.681], [2.228, 7.192, 5.887], [0.062, 8.2, 11.641], [4.264, 2.882, 6.049], [7.805, 0.562, 6.103], [8.265, 0.832, 7.648], [9.965, 1.774, 12.94], [5.138, 2.65, 9.574], [6.833, 4.736, 9.446], [6.435, 10.212, 6.099], [4.238, 3.925, 7.306], [-0.086, 6.721, 14.741], [4.31, 6.599, 7.186], [1.114, 8.817, 12.64], [3.308, 7.849, 6.896], [1.609, 3.069, 11.182], [1.03, 8.284, 8.705], [5.4, 9.212, 15.814], [7.058, 3.302, 5.786], [7.99, 8.646, 10.406], [3.056, 6.833, 11.672], [5.545, 3.432, 5.169], [0.199, 7.421, 7.683], [1.276, 3.477, 9.623], [8.049, 7.016, 19.826], [3.085, 1.474, 17.58], [2.607, 3.555, 21.971], [-1.275, 3.558, 23.445], [3.826, 8.896, 19.374], [1.303, 7.238, 17.75], [4.022, 5.31, 21.488], [1.493, 5.305, 21.683], [1.167, 0.054, 23.493], [1.161, 6.49, 13.772], [5.27, 1.804, 23.071], [-0.932, 5.492, 19.398], [6.744, 5.305, 21.683], [5.271, 8.803, 23.071], [0.006, 7.375, 19.322], [0.854, 5.208, 18.548], [5.194, 8.072, 18.141], [6.416, 7.053, 23.495], [3.976, 3.558, 23.443], [4.02, 1.808, 21.486], [4.36, 7.528, 16.103], [0.022, 8.802, 23.072], [6.03, 3.719, 16.13], [-0.027, -0.051, 19.429], [0.021, 5.304, 23.073], [2.608, 7.055, 21.972], [5.134, -0.006, 18.947], [8.376, 3.614, 19.758], [0.021, 1.804, 23.071], [-1.274, 0.058, 23.444], [3.429, 2.396, 14.827], [7.859, 3.555, 21.971], [7.858, 7.056, 21.971], [-1.275, 7.059, 23.447], [-1.229, 1.809, 21.487], [8.312, 5.314, 17.769], [7.994, 0.047, 19.866], [6.848, 6.822, 18.022], [3.659, 5.196, 18.988], [1.494, 8.804, 21.683], [3.121, 6.456, 17.356], [7.031, 3.613, 17.919], [6.417, 0.054, 23.494], [2.926, 7.036, 19.804], [6.333, 10.114, 17.306], [2.968, 3.493, 19.861], [1.166, 7.052, 23.496], [1.493, 1.806, 21.682], [0.272, 6.329, 16.25], [6.743, 8.805, 21.683], [1.351, 0.324, 17.966], [1.167, 3.554, 23.496], [8.067, -0.117, 15.795], [7.857, 0.056, 21.97], [2.69, 0.123, 19.863], [3.975, 1.727, 19.412], [2.52, 8.217, 15.305], [2.606, 0.056, 21.97], [3.975, 0.059, 23.444], [-1.228, 5.309, 21.488], [6.744, 1.806, 21.681], [3.975, 7.058, 23.446], [9.159, 8.915, 19.302], [-1.228, 8.808, 21.487], [5.662, 5.322, 18.77], [2.425, 8.997, 17.944], [5.272, 5.304, 23.072], [4.022, 8.808, 21.488], [0.342, 2.157, 18.288], [7.969, 1.869, 17.786], [6.417, 3.554, 23.495], [-1.276, 1.677, 19.344], [5.866, 0.238, 13.93], [9.846, 1.084, 9.69], [-0.133, 9.086, 17.276], [5.409, 2.715, 18.551], [9.568, 3.609, 10.875], [-0.382, 0.504, 13.893], [3.432, 4.055, 17.256], [4.377, 2.632, 16.365], [2.238, 0.45, 13.756], [9.829, 3.245, 13.59], [-0.686, 9.915, 15.585], [10.301, 6.61, 11.456], [5.506, 2.037, 12.293], [9.945, 4.925, 12.411], [0.85, 0.589, 16.021], [-0.703, 8.239, 14.687], [1.086, 3.736, 16.615], [2.886, 7.679, 13.482], [5.624, 1.165, 16.234], [7.748, 8.685, 17.844], [6.218, 6.578, 16.174], [6.424, 5.25, 14.192]]}, "run_times": ["melt and quench of 2 cells with the learned potential PET-MAD, 64 runs (166 atoms): 3,141 to 6,192 s each on 4 vCPUs (AMD EPYC).", "r²SCAN relaxation, 128 runs (166 atoms): 117 to 1,399 s each on 16 vCPUs (AMD EPYC, Intel Xeon).", "HSE06 single point, 4 runs (166 atoms): 472 to 750 s each on 16 vCPUs (AMD EPYC, Intel Xeon)."]}